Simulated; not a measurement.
{"formula": "Ni4Cu3", "space_group": "I4/mmm", "property": "magnetic ground state among collinear orders", "method": {"name": "r²SCAN", "program": "dft", "known_error": "On metals of V to Ni other than oxides and halides in our tests, it told rightly whether a magnet has a net moment or is an antiferromagnet in 82 of 96, made strong magnets' net moments 14% too large on average, and gave moments to 13 of 22 that have no magnetic order. Its competing phases and elements may have used any of our builds. Put on one zero, their energies agreed within 0.13 meV per atom in nine of ten, but about one magnetic run in fifty ended in another state."}, "notes": ["The moments are spins alone, and a site's is that within a sphere whose radius is about 0.4 of its atom's shortest bond.", "A label such as Ni1 counts that element's sites, in the structure's order.", "Plain r²SCAN's moments in the antiferromagnetic metals that we tested were about right where the measured ones are large, but 1 to 2 μB too high where those are about 2 μB or less. Plain r²SCAN also gives moments, small or large, to many metals that have no magnetic order."], "caution": "Some of these results are doubtful; see the notes after them.", "structure": {"cell": {"a": 2.486, "c": 24.694}, "sites": [["Ni", "4e", 0, 0, 0.1403], ["Ni", "4e", 0, 0, 0.4271], ["Cu", "2a", 0, 0, 0], ["Cu", "4e", 0, 0, 0.287]], "relaxed_in": "r²SCAN", "starting_structure": "a calculated one from the Alexandria database"}, "values": {"magnetic_order": "antiferromagnetic", "kind_of_order_is_decided_in_this_method": false, "net_moment_μB_per_formula_unit": 0.0, "site_moments_μB": {"Ni1": [0.69, -0.69], "Ni2": [0.72, -0.72]}, "list_of_orders": [{"order": "the ground state's order (spins opposed in none of the Ni1–Ni2 pairs at 2.42 Å, all of the Ni2–Ni2 pairs at 3.59 Å and none of the Ni1–Ni1 pairs at 5.68 Å)", "energy_meV_per_magnetic_atom": -1.3}, {"order": "spins opposed in none of the Ni1–Ni2 pairs at 2.42 Å, all of the Ni2–Ni2 pairs at 3.59 Å and all of the Ni1–Ni1 pairs at 5.68 Å", "energy_meV_per_magnetic_atom": -1.1}, {"order": "parallel spins", "energy_meV_per_magnetic_atom": 0}, {"order": "spins opposed in all of the Ni1–Ni2 pairs at 2.42 Å, none of the Ni2–Ni2 pairs at 3.59 Å and none of the Ni1–Ni1 pairs at 5.68 Å (0.2 μB on Ni)", "energy_meV_per_magnetic_atom": 57}]}, "ground_state": {"method": "r²SCAN", "program": "dft", "energy_above_hull_meV_per_atom": 36}, "notes_on_the_results": {"notes": ["By their coarse meshes of k-points, the list's energies can be several meV off.", "The magnetic order is undecided, since the lowest states are too close to rank with confidence. One of them has a net moment of 2.5 μB per formula unit, and the values are for another. Spins are parallel out to 3.52 Å, and opposed in all of the Ni2–Ni2 pairs at 3.60 Å and in none of the Ni1–Ni2 pairs at 4.27 Å.", "This is the lowest state found from 21 collinear starts. The list's distances and energies, per Ni, are from rougher runs with fewer k-points, on the structure relaxed from parallel spins. With the two compared states relaxed and with the full k-points, this state lies 2.5 meV per Ni below parallel spins. The list leaves out further states, from +2.3 up."]}}